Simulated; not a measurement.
{"formula": "CsMn(NO2)3", "space_group": "R3", "property": "refractive index and optical absorption", "method": {"name": "r²SCAN+U by independent particles, moved to HSE06's gap, without excitons, local fields, phonons or spin–orbit coupling", "program": "dft", "known_error": "We have no test on magnets, and in our tests on 54 other crystals with direct gaps over 1.2 eV, it missed the refractive index measured below the gap by 3% on average."}, "notes": ["In a magnet one shift for all transitions is crude, and those within an ion's own shell, which colour many such crystals, are missing.", "The nitrite ion also absorbs light near 3.5 eV, by an excitation within the ion, which a band gap leaves out (in water at 354 nm: Holliman et al., 2017, Sci. Rep. 7, 11105).", "The onsets share the error of HSE06's gap. We have no test on such salts of divalent manganese, and in our tests on ten ionic halides without moments, to which it gave 4 to 6 eV, HSE06 was 1.1 to 2.6 eV narrower than the measured band gap.", "The remaining notes are on the crystal's structure and ground state.", "In our tests on oxides of divalent Mn or Ni, the gap in r²SCAN with a U was mostly too narrow, by up to 1.8 eV.", "r²SCAN+U can choose the wrong magnetic order, or give one to a crystal that really has none."], "values": {"refractive_index_at_long_wavelengths": 1.72, "electronic_permittivity": 2.96, "refractive_index_at_589_nm": 1.75, "refractive_index_at_589_nm_by_polarisation": {"across c": 1.77, "along c": 1.73}, "birefringence_at_long_wavelengths": 0.039, "birefringence_at_589_nm": 0.041, "abbe_number": 30, "onset_of_direct_absorption_at_1_per_μm_eV": 4.14, "onset_above_band_gap_eV": 0.08, "onset_of_direct_absorption_at_10_per_μm_eV": 4.25, "direct_absorption_at_589_nm_per_μm": 0, "efficiency_of_an_ideal_solar_cell_0.5_μm_thick_by_direct_absorption_percent": 0.0}, "structure": {"cell": {"a": 7.605, "c": 9.173}, "sites": [["Cs", "3a", 0, 0, 0], ["Mn", "3a", 0, 0, 0.4603], ["N", "9b", 0.1851, 0.3907, 0.3014], ["O", "9b", 0.0142, 0.2307, 0.2921], ["O", "9b", 0.1, 0.7064, 0.4029]], "relaxed_in": "r²SCAN+U (U = 1.7 eV on Mn)", "starting_structure": "a calculated one from the Open Quantum Materials Database"}, "ground_state": {"method": "r²SCAN+U", "program": "dft", "energy_above_hull_meV_per_atom": 201, "magnetic_order": "antiferromagnetic"}, "notes_on_the_results": {"notes": ["Every transition is moved up by 1.41 eV, which makes the least direct gap 4.13 eV, as in HSE06. The band gap in HSE06 is 4.06 eV, and without phonons nothing is absorbed between the two.", "The transition across r²SCAN+U's least direct gap is weak: its Kane energy 2|p|²/m is 0.02 eV, as a mean over polarisations (0.00 across c and 0.05 along c). The first transition at that point whose mean Kane energy is 1 eV or more lies 2.23 eV higher.", "The polarisations' onsets lie close together: their spread, from where one reaches 1 per μm to where all do, is 0.04 eV.", "Up to 11 eV, the mean ε₂, smoothed by 0.1 eV, has 5 peaks, of which the lowest in energy and the most prominent are 0.91 at 4.3 eV, 0.88 at 5.6 eV, 8.1 at 6.6 eV and 1.4 at 8.8 eV."]}, "run_times": {"this_property": ["HSE06 single point with band energies (22 atoms, 3×3×3 k-mesh, bands at 4 k-points, spin-polarised): 2.0 min on 16 vCPUs (Intel Xeon).", "r²SCAN+U single point with independent-particle optics (22 atoms, 5×5×5 k-mesh, 151 bands, k·p interpolation between the k-points, spin-polarised): 63 s on 16 vCPUs (Intel Xeon).", "r²SCAN+U single point with independent-particle optics (22 atoms, 5×5×5 k-mesh, 1 k-point for the optics, 45 empty bands, spin-polarised): 34 s on 16 vCPUs (Intel Xeon).", "Together these used 57 vCPU-minutes."]}}